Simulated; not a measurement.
{"formula": "PrRu4P12", "space_group": "Im-3", "property": "the elastic constants, and the bulk, shear and Young's moduli", "method": {"name": "small strains, starting from the crystal as relaxed in r²SCAN", "program": "our DFT code", "run_in": "r²SCAN", "as_run": ["Our DFT code strained the relaxed crystal, in r²SCAN."], "in_general": "The cell is strained slightly along each independent direction, its atoms are relaxed, and the elastic constants are read from the stresses, in the ground state's own method and magnetic order. The moduli are Hill's means for a dense polycrystal at 0 K. They say how a perfect crystal gives at first, and nothing of when it yields or breaks. Our DFT code, VASP or ABINIT gives the forces and stresses, and our own scripts fit the constants to them. Outside our DFT code they also relax the atoms, and they correct VASP's stress for its cutoff.", "caveats": ["Our PAW files hold the 4f electrons of Pr in the core, as those of a trivalent ion, so its 4f moments and levels are left out unless a method treats that shell by name."]}, "notes": ["Our DFT code strained the relaxed crystal, in r²SCAN."], "values": {"bulk_modulus_in_GPa": 174, "shear_modulus_in_GPa": 111, "Young's_modulus_in_GPa": 275}, "structure": {"cell": {"a": 8.079}, "sites": [["Pr", "2a", 0, 0, 0], ["Ru", "8c", 0.25, 0.25, 0.25], ["P", "24g", 0, 0.1436, 0.3581]], "relaxed_in": "r²SCAN", "starting_structure": "a calculated one from the Materials Project"}, "notes_on_the_results": {"notes": ["Elastic constants in GPa (atoms relaxed under strains of about 2%): C₁₁ = 319, C₁₂ = 102, C₄₄ = 113.", "A polycrystal, by Hill's mean: bulk modulus 174 GPa, shear modulus 111 GPa, Young's modulus 275 GPa, Poisson's ratio 0.24."]}, "run_times": {"this_calculation": ["Our DFT code, r²SCAN relaxation in a fixed cell for the elastic constants, 2 runs (17 atoms, 10×10×10 k-mesh, 5 steps): 2.9 to 3.9 min each on 16 vCPUs (AMD EPYC)."]}}